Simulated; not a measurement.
{"title": "W dissolved in Cu", "series": ["Guests in Cu, on the host's site", "W in elemental metals, on the host's site"], "method": "Plane-wave PAW DFT in our DFT code, in a neutral periodic cell of the ideal crystal, of fixed size, at 0 K, with no zero-point energy or spin–orbit coupling. The learned potential PET-MAD-S 1.6 proposed starting structures, and gives none of the values. r²SCAN relaxed them with quicker settings: a 2×2×2 k-mesh, a smearing of 0.2 eV, coarser grids, larger cores for a host's late metals, and plane waves that fade out around 390 eV. r²SCAN's energies are single points at those structures, on a 6×6×6 mesh (interpolated from a coarser one) with that cutoff at 450 eV and a search for lower electronic and magnetic states, and are extrapolated from a smearing of 0.1 eV to none. PBEsol, RPBE and optB86b-vdW gave single points on the coarse mesh, with spin only where r²SCAN has moments and with those structures stretched to each one's own lattice, and take r²SCAN's correction for the mesh.", "definitions": "A solution energy is that of putting one guest atom in the crystal, and is positive where that costs energy. The guest comes from body-centred cubic W. A removed host atom joins the host. A relaxation volume is by how much the defect would swell a free crystal, from the cell's pressure. The strain energy is roughly what that swelling would take off the solution energy, and hasn't been taken off. A route's highest saddle includes the making of any vacancy, and so is its activation energy in equilibrium, along its easiest direction. Routes and sites that aren't listed aren't compared, and may be lower.", "known_errors": "These solution energies haven't been checked against measurements. In metals, solutes' activation energies by vacancies were on average 6% off the measured ones, and their differences 74%. That misses our mark for the differences. In tests, a final mesh 1.6 times as dense moved 9 solution energies by 0.03 eV on average (0.9% of their size, and 0.06 eV at most). Cells of twice the size moved 15 solution energies by 0.05 eV on average (1.4% of their size, and 0.19 eV at most). VASP in our DFT code's place moved 9 solution energies by 0.01 eV on average (0.3% of their size, and 0.03 eV at most).", "host": {"name": "Cu", "structure": "face-centred cubic", "space_group": "Fm-3m (225)", "r²SCAN lattice constants, Å": [3.576, 3.576, 3.576], "r²SCAN bulk modulus, GPa": 162, "supercell": "108 sites, at least 10.73 Å from their images"}, "sites": {"on the Cu site": {"solution energy, eV": {"r²SCAN": 2.23, "PBEsol": 2.11, "RPBE": 2.15, "optB86b-vdW": 2.1}, "agreement": "r²SCAN, PBEsol, RPBE and optB86b-vdW put it from 2.10 to 2.23 eV, a spread of 6% of r²SCAN's value.", "in r²SCAN": {"guest's nearest atoms' distances, Å": {"Cu": [2.57, 2.57, 2.57, 2.57, 2.57, 2.57, 2.57, 2.57, 2.57, 2.57, 2.57, 2.57]}, "guest's Bader charge, e": 0.61, "guest's Bader volume, Å³": 14.7, "guest's moment, μB": 0.0, "relaxation volume, Å³": 5.9, "those distances in the perfect crystal, Å": {"Cu": [2.53, 2.53, 2.53, 2.53, 2.53, 2.53, 2.53, 2.53, 2.53, 2.53, 2.53, 2.53]}, "guest's distance from the site, Å": 0.0, "largest move of a host atom, Å": 0.04, "strain energy of the fixed cell, eV": 0.01, "atoms around the guest (x y z from it, Å)": "Cu -1.82 -1.82 0.00; Cu 0.00 -1.82 -1.82; Cu -1.82 1.82 0.00; Cu -1.82 0.00 -1.82; Cu -1.82 0.00 1.82; Cu 0.00 1.82 -1.82; Cu 1.82 -1.82 0.00; Cu 1.82 0.00 -1.82; Cu 0.00 -1.82 1.82; Cu 1.82 0.00 1.82; Cu 0.00 1.82 1.82; Cu 1.82 1.82 0.00"}}}, "compared": {"each route's highest saddle over the guest on its lowest site, eV": {"by vacancies": {"r²SCAN": 2.26, "PBEsol": 2.33, "RPBE": 2.05, "optB86b-vdW": 2.18}}}, "run_times": ["r²SCAN relaxation of the perfect supercell, in our DFT code (108 atoms): 44 s on 16 vCPUs (AMD EPYC).", "r²SCAN single points at the full cutoff, on the fine mesh with a search for lower electronic states, and on the coarse mesh, in our DFT code, 2 runs (108 atoms): 1,082 to 2,090 s each on 16 vCPUs (AMD EPYC).", "single points in PBEsol, RPBE, optB86b-vdW, in our DFT code, 2 runs (108 atoms): 160 to 334 s each on 8 vCPUs (AMD EPYC).", "relaxations of a reference crystal or molecule in each functional, in our DFT code, 4 runs (1 atoms): 5 to 11 s each on 8 vCPUs (AMD EPYC).", "a search for single sites' forms with the learned potential PET-MAD-S 1.6, which only proposes structures (108 atoms): 158 s on 4 vCPUs (AMD EPYC).", "r²SCAN relaxations of one site, in our DFT code (108 atoms): 174 s on 8 vCPUs (Intel Xeon)."]}